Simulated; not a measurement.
{"formula": "NaTl2UCl6", "space_group": "C2/m", "property": "band gap", "method": {"name": "HSE06, without phonons or spin–orbit coupling", "program": "dft", "known_error": "We have no test on such magnets, and in our tests on four magnetic dioxides of actinides HSE06 missed the measured gap by 0.3 eV on average."}, "notes": ["The least direct gap is taken within one spin.", "Spin–orbit coupling, which is left out, may narrow this gap.", "In our tests on 202 insulators with thallium, it took 0.15 eV off the gap in the median, and up to 1.0.", "HSE06's band edges were sought on its k-mesh, at points where the ground state's bands lie at or near their edges, and where its own levels pointed to a narrower gap. So a place that symmetry doesn't fix is usually taken from those bands, and is only rough.", "Coordinates of k are in the reciprocal axes of the conventional cell.", "The remaining notes are on the crystal's structure and ground state.", "The ground state's moments on uranium are the spins alone, without the orbital moments that spin–orbit coupling brings. The real moments on uranium, and their order, may be quite different, or they may vanish.", "r²SCAN+U can choose the wrong magnetic order, or give one to a crystal that really has none."], "caution": "The crystal's structure or ground state is in some doubt; see the notes after the results.", "values": {"band_gap_eV": 2.08, "gap_type": "indirect", "valence_top_at": "near k = (0, 0.41, 0)", "conduction_bottom_at": "zone-boundary point k = (1, 0, 0)", "least_direct_gap_eV": 2.12, "least_direct_gap_at": "zone-boundary point k = (1, 0, 0)", "band_gap_with_spin_orbit_eV": null, "sizes_of_the_largest_moments_within_atomic_spheres_μB": {"U": 2.71}}, "structure": {"cell": {"a": 13.043, "b": 7.536, "c": 7.696, "beta": 125.76}, "sites": [["Na", "2a", 0, 0, 0], ["Tl", "4i", 0.2543, 0, 0.7796], ["U", "2d", 0, 0.5, 0.5], ["Cl", "4i", 0.2509, 0, 0.3558], ["Cl", "8j", 0.0606, 0.2483, 0.808]], "relaxed_in": "r²SCAN+U (U = 1 eV on uranium)", "starting_structure": "a calculated one from the Alexandria database"}, "ground_state": {"method": "r²SCAN+U", "program": "dft", "energy_above_hull_meV_per_atom": 38, "band_gap_eV": 1.51, "band_gap_with_spin_orbit_eV": 1.02, "magnetic_order": "ferromagnetic", "kind_of_order_is_decided_in_this_method": false}, "notes_on_the_results": {"notes": ["Both edges belong to the majority spin.", "HSE06 with spin–orbit coupling isn't set up here for magnets. The change that the coupling makes in r²SCAN+U would leave a gap of 1.59 eV, but what it does to this partly filled shell there needn't hold in HSE06.", "The remaining notes are on the crystal's structure and ground state.", "The magnetic order is undecided, since the lowest states are too close to rank with confidence. The spins lie 7.5 Å or more apart and hardly couple, so they would be paramagnetic at all but the lowest temperatures."]}, "run_times": {"this_property": ["HSE06 single point with band energies, 2 runs (10 atoms, 3×3×3 k-mesh, bands at 7 k-points, spin-polarised): 5.3 to 5.8 min each on 16 vCPUs (Intel Xeon).", "PBEsol+U single point, 3 runs (10 atoms, 2×2×2 k-mesh, spin-polarised): 10 to 63 s each on 4 vCPUs (Intel Xeon), summing to 1.8 min.", "PBEsol+U search for the lowest filling of the orbitals (10 atoms, 2×2×2 k-mesh, spin-polarised, light settings): 62 s on 4 vCPUs (Intel Xeon).", "Together these used 3.1 vCPU-hours."]}}